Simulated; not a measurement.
{"formula": "La2PdPt4Zn3", "space_group": "P-4m2", "property": "optical response and colour of a metal", "method": {"name": "r²SCAN", "program": "dft", "known_error": "In our tests on 21 metals, its reflectance near 633 nm missed the measured one by 4 percentage points in the median, but by 19 to 28 in copper, TiN and AuAl₂, and in an earlier test by 38 in VN."}, "notes": ["The spectrum is that of independent particles, without local fields or spin–orbit coupling. The free electrons' damping isn't calculated, but taken as 0.1 eV. The transitions between bands are smeared by 0.1 eV, and their lifetimes, which would smooth peaks and dips, are left out.", "A reflectance is a flat surface's at normal incidence, and the colour is that of its mirror reflection in daylight. They and ε are means over polarisations. The film is free-standing and has that mean ε, and the sunlight is AM1.5G. The sphere is far smaller than the wavelength, and a value for a range is a mean over photon energy.", "r²SCAN misplaces the f levels of La, so the transitions from or to them are unreliable.", "The lowest plasmon is taken as the first energy at which ε₁ rises through zero with an ε₂ under 2, or under 5 if that zero is sharp. The strongest peak of energy loss can lie far higher. Over 8 eV ε₁ often grazes zero, so the plasmon can be many eV wide, and another zero could have counted. Its energy hasn't been tested against measurement."], "structure": {"cell": {"a": 4.109, "c": 11.36}, "sites": [["La", "2g", 0, 0.5, 0.2482], ["Pd", "1a", 0, 0, 0], ["Pt", "1c", 0.5, 0.5, 0.5], ["Pt", "1d", 0, 0, 0.5], ["Pt", "2g", 0, 0.5, 0.8464], ["Zn", "1b", 0.5, 0.5, 0], ["Zn", "2g", 0, 0.5, 0.6279]], "relaxed_in": "r²SCAN", "starting_structure": "a calculated one from the Alexandria database"}, "values": {"unscreened_plasma_energy_of_free_electrons_eV": 3.45, "least_unscreened_plasma_energy_over_polarisations_eV": 3.13, "polarisation_of_plasmon_and_onset": "across c", "lowest_plasmon_eV": 10.7, "interband_onset_eV": null, "reflectance_percent": {"450 nm": 48, "550 nm": 51, "633 nm": 54, "650 nm": 55}, "permittivity_at_633_nm": {"ε1": -3.3, "ε2": 18}, "interband_ε2": {"0.5 eV": 56, "0.75 eV": 53, "1 eV": 42, "1.25 eV": 29, "1.5 eV": 24, "2 eV": 17, "3 eV": 14, "5 eV": 7.2}, "plasmonic_quality_−ε1/ε2_at_633_nm": 0.19, "colour_CIELAB": {"L*": 77, "a*": 1, "b*": 3, "C*": 3}, "sunlight_absorbed_by_an_opaque_piece_percent": 41, "daylight_through_a_10_nm_film_percent": 28, "width_of_hyperbolic_range_eV": 0.0, "absorption_of_a_small_sphere_in_water_um2_per_um3": {"400 to 700 nm": 17, "700 to 1350 nm": 5.4}, "mean_interband_ε2_from_800_to_2500_nm": 40}, "ground_state": {"method": "r²SCAN", "program": "dft", "energy_above_hull_meV_per_atom": 76, "magnetic_order": "none"}, "notes_on_the_results": {"notes": ["The free electrons' plasma energy is 3.45 eV (3.6 across c and 3.1 along c). The plasmon is given for light polarised across c, where the crystal conducts best. With the transitions between bands, the lowest plasmon lies at 10.70 eV, where that polarisation's ε₁ rises through zero and ε₂, with the free electrons' part, is 1.9.", "For light polarised across c, the ε₂ of the transitions between bands is already over 1 at 0.3 eV, the lowest energy that is looked at, so no onset is given. A clear window, in which it stays under 1 just above the plasmon, is looked for only where the plasmon lies under 5 eV.", "At 633 nm, by axis, ε is −5.5 + 20i across c and 1.3 + 13i along c. Depending on the polarisation, it reflects 60% across c and 44% along c, a contrast of 15 points by the unrounded values.", "The absorption of a small sphere of it in water has no strong, clear peak between 0.5 and 5 eV, but rises to 72 μm² per μm³ by 5 eV. The sphere's plasmon needs ε₁ near −3.5 and a small ε₂.", "From 1.86 eV to 2.98 eV, ε₁ is negative for one polarisation and positive for another, and that is the widest of several such stretches. But to count as hyperbolic it has to be larger in size than ε₂ in both, and no such range is 0.05 eV wide. Within that stretch it comes nearest at 2.28 eV, where ε is −3.7 + 17i across c and 2.8 + 13i along c."]}, "run_times": {"this_property": ["r²SCAN single point with independent-particle optics (10 atoms, 324 k-points, 162-point k-mesh for the optics, 182 bands, k·p interpolation between the k-points): 2.3 min on 4 vCPUs (Intel Xeon)."]}}